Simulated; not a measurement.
{"formula": "Mg5ZnGa", "space_group": "P4/mmm", "property": "relaxed structure and formation energy", "method": {"name": "r²SCAN", "program": "dft", "known_error": "On alloys and other crystals with few anions or none in our tests, it missed measured formation enthalpies by 0.05 eV per atom and volumes by 1.5% on average. Its competing phases and elements may have used any of our builds. Put on one zero, their energies agreed within 0.13 meV per atom in nine of ten, but about one magnetic run in fifty ended in another state."}, "notes": ["A learned potential took the relaxation's first steps, and DFT finished it. No distortion of lower symmetry was looked for, except any that an order of spins or orbitals brings, so the crystal may be unstable against one.", "The hull is built from a list of measured and predicted phases of these elements, in the same method. Most of those were relaxed by a learned potential and then loosely by DFT, which in a few left the potential's cell as it was.", "The states at the Fermi level are averaged over about 0.1 eV.", "A label such as Mg1 counts that element's sites, in the structure's order.", "The formation energy is relative to hcp Mg, hcp Zn and α-Ga.", "Our list of phases has no other structure of this formula, so none was compared."], "values": {"formation_energy_eV_per_atom": -0.005, "energy_above_hull_meV_per_atom": 101, "cohesive_energy_eV_per_atom": 1.84, "band_gap_eV": 0.0, "states_at_fermi_level_per_eV_per_atom": 0.35, "unenhanced_sommerfeld_coefficient_mJ_per_K2_per_mol_of_atoms": 0.83, "density_g_per_cm3": 2.9, "volume_Å3_per_atom": 20.98, "magnetic_order": "none", "dimensions_of_bonding": 3, "is_polar": false, "nearest_neighbours_Å": {"Mg–Zn": 2.74, "Mg–Ga": 3.06, "Mg–Mg": 3.06}, "neighbours": {"Mg1": "8 Mg at 3.06 Å and 4 Ga at 3.16 Å [cuboctahedron]", "Mg2": "2 Zn at 2.74 Å (109° apart), 7 Mg (2 at 3.06, 4 at 3.16 and 1 at 3.19 Å) and 2 Ga at 3.06 Å", "Zn": "8 Mg at 2.74 Å [cube]", "Ga": "12 Mg (8 at 3.06 and 4 at 3.16 Å) [cuboctahedron]"}, "shortest_distances_of_other_pairs_Å": {"Zn–Ga": 3.68}, "lowest_mixture_of_other_formulas": [{"formula": "Mg5Ga2", "space_group": "Ibam", "share_of_atoms": 0.5, "formation_energy_eV_per_atom": -0.142, "structure_is_from": "the Materials Project"}, {"formula": "Mg", "share_of_atoms": 0.286}, {"formula": "MgZn2", "space_group": "P6_3/mmc", "share_of_atoms": 0.214, "formation_energy_eV_per_atom": -0.165, "structure_is_from": "the Materials Project"}], "energy_above_that_mixture_meV_per_atom": 101}, "structure": {"cell": {"a": 4.466, "c": 7.365}, "sites": [["Mg", "1a", 0, 0, 0], ["Mg", "4i", 0, 0.5, 0.2836], ["Zn", "1d", 0.5, 0.5, 0.5], ["Ga", "1c", 0.5, 0.5, 0]], "relaxed_in": "r²SCAN", "before_relaxation": {"source": "a calculated one from the Alexandria database", "space_group": "P4/mmm", "cell": {"a": 4.472, "c": 7.543}, "sites": [["Mg", "1a", 0, 0, 0], ["Mg", "4i", 0, 0.5, 0.2841], ["Zn", "1d", 0.5, 0.5, 0.5], ["Ga", "1c", 0.5, 0.5, 0]]}}, "notes_on_the_results": {"notes": ["No moments survive from a start with parallel spins. The first, coarse run had moments, which died in the relaxation."]}, "run_times": {"relaxation_and_ground_state": ["The learned potential PET-MAD, first guess at the structure, which DFT may not use (7 atoms): 10 s on 4 vCPUs (AMD EPYC).", "r²SCAN single point, 4 runs (7 atoms): from 9 s (216 k-points, light settings) to 15 s (576 k-points) on 4 vCPUs (Intel Xeon), summing to 49 s.", "r²SCAN relaxation, 3 runs (7 atoms, 4 steps): from 8 s (294 k-points, spin-polarised) to 15 s (576 k-points) on 16 vCPUs, summing to 32 s.", "r²SCAN single point with band energies (7 atoms, 294 k-points, bands at 160 k-points): 17 s on 4 vCPUs (Intel Xeon).", "Together these used 14 vCPU-minutes."]}}